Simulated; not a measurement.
{"formula": "PdPtSe2", "space_group": "P-4m2", "property": "electric field gradients and quadrupole couplings", "method": {"name": "r²SCAN", "program": "dft", "known_error": "In our tests on 74 crystals, 83 quadrupole couplings of various elements lay typically 10% from the measured ones, and within 25% four times in five, though small ones can be far off."}, "notes": ["The gradients are for atoms at rest. Vzz is the tensor's principal value of largest size. A site's number counts its element's sites in the structure's order.", "Spin–orbit coupling is left out, which can move the gradients at and beside Pt. In our tests it moved some heavy elements' by next to nothing, and Bi's in Bi₂Se₃ by over half."], "caution": "Some of these results are doubtful; see the notes after them.", "structure": {"cell": {"a": 3.671, "c": 12.924}, "sites": [["Pd", "2g", 0, 0.5, 0.1257], ["Pt", "2g", 0, 0.5, 0.6244], ["Se", "1a", 0, 0, 0], ["Se", "1d", 0, 0, 0.5], ["Se", "2e", 0, 0, 0.2514]], "relaxed_in": "r²SCAN", "starting_structure": "a calculated one, made by putting other elements into a structure from the Materials Project or the Crystallography Open Database and relaxing it with the learned potential PET-OMat"}, "values": {"sites": {"Pd": {"Vzz_1e21_V_per_m2": null}, "Pt": {"Vzz_1e21_V_per_m2": null}, "Se1": {"Vzz_1e21_V_per_m2": 10.2, "asymmetry": 0.0, "Vzz_axis": "along c"}, "Se2": {"Vzz_1e21_V_per_m2": 5.79, "asymmetry": 0.0, "Vzz_axis": "along c"}, "Se3": {"Vzz_1e21_V_per_m2": 7.56, "asymmetry": 0.76, "Vzz_axis": "along c"}}}, "ground_state": {"method": "r²SCAN", "program": "dft", "energy_above_hull_meV_per_atom": 26, "magnetic_order": "none"}, "notes_on_the_results": {"notes": ["In 10²¹ V/m², Vzz comes out as −4.95 (asymmetry 0.25) at Pd and −6.43 (asymmetry 0.88) at Pt. That isn't given as a value, since it's what is left of large parts that cancel, on which our codes have disagreed.", "By Löwdin's projections, Se1's p orbital along the axis of Vzz holds 1.38 electrons, and the two across it 1.51 each on average; Se2's p orbital along the axis of Vzz holds 1.38 electrons, and the two across it 1.47 each on average; Se3's p orbital along the axis of Vzz holds 1.39 electrons, and the two across it 1.49 each on average. These counts move charge from anions to cations, so they compare only between sites with like neighbours, and to about 0.03 electron. In our tests an imbalance of under 0.2 electron followed the gradient poorly.", "Where the asymmetry is near 1, Vzz's sign and axis say little.", "The remaining notes are on the crystal's structure and ground state.", "Spin–orbit coupling takes the ground state's density of states at the Fermi level from 0.12 to 0.15 per eV per atom."]}, "run_times": {"this_property": ["r²SCAN single point with electric field gradients (8 atoms, 2,312 k-points): 20 s on 16 vCPUs (AMD EPYC).", "r²SCAN single point with electric field gradients (8 atoms, 1,152 k-points): 39 s on 4 vCPUs (AMD EPYC).", "r²SCAN single point (8 atoms, 512 k-points): 28 s on 4 vCPUs (AMD EPYC).", "Together these used 9.8 vCPU-minutes."]}}